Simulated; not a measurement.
{"formula": "C6H14Cl2N8Sn", "space_group": "P2_1/c", "property": "spin–orbit splittings at the band edges", "method": {"name": "r²SCAN with spin–orbit coupling", "program": "dft", "known_error": "In our tests on 11 semiconductors with no atom heavier than tellurium, r²SCAN's split-off energies were typically 5% under the measured ones (in Carrier and Wei, arXiv:cond-mat/0403409), while its gaps are usually too narrow, and its spin splittings have had only one test against measurement (Sakano et al., arXiv:1205.3005)."}, "notes": ["The bands, and so the gap, were made self-consistent with spin–orbit coupling, with no atom moved.", "The crystal has an inversion, which with time reversal keeps every level twofold, so no band's spins are split.", "Coordinates of k are in the reciprocal axes of the conventional cell.", "The remaining notes are on the crystal's structure and ground state.", "In a crystal of molecules, the gap in r²SCAN+rVV10 was typically 35 to 45% narrower than by G₀W₀ in our tests."], "values": {"r²SCAN_gap_without_the_coupling_eV": 4.88, "r²SCAN_gap_with_the_coupling_eV": 4.87, "valence_top_at": "zone-boundary point k = (0, 0.5, 0.5)", "conduction_bottom_at": "Γ", "valence_spin_splitting_meV": 0, "valence_spin_splitting_coefficient_α_eV_Å": 0, "conduction_spin_splitting_meV": 0, "conduction_spin_splitting_coefficient_α_eV_Å": 0}, "structure": {"cell": {"a": 8.705, "b": 7.474, "c": 10.888, "beta": 112.2}, "sites": [["Sn", "2a", 0, 0, 0], ["C", "4e", 0.0222, 0.219, 0.4852], ["C", "4e", 0.2399, 0.0146, 0.8273], ["C", "4e", 0.4296, 0.6854, 0.4145], ["N", "4e", 0.2274, 0.5435, 0.437], ["N", "4e", 0.3484, 0.6697, 0.4933], ["N", "4e", 0.3656, 0.5718, 0.3096], ["N", "4e", 0.415, 0.5425, 0.2032], ["H", "4e", -0.0139, 0.1813, 0.3815], ["H", "4e", 0.058, 0.6543, 0.9717], ["H", "4e", 0.151, 0.1811, 0.54], ["H", "4e", 0.1657, 0.1171, 0.7618], ["H", "4e", 0.3808, 0.6514, 0.1412], ["H", "4e", 0.4583, 0.0341, 0.2598], ["H", "4e", 0.468, 0.2253, 0.5731], ["Cl", "4e", 0.1904, 0.0165, 0.249]], "relaxed_in": "r²SCAN+rVV10", "starting_structure": "a measured one from the Crystallography Open Database"}, "ground_state": {"method": "r²SCAN+rVV10", "program": "dft", "energy_above_hull_meV_per_atom": 267, "magnetic_order": "none"}, "notes_on_the_results": {"notes": ["Without the coupling, neither edge is a threefold level that lies clear of the other bands, so no split-off energy is given.", "The remaining notes are on the crystal's structure and ground state.", "Its volume ends 6% smaller than in the measured structure from which it began. The calculation leaves out thermal and zero-point expansion."]}, "run_times": {"this_property": ["r²SCAN single point, 2 runs (62 atoms): 7 s (18 k-points) and 11 s (72 k-points) on 16 vCPUs (AMD EPYC).", "r²SCAN single point with band energies, 2 runs (62 atoms, 18 k-points): 11 s (bands at 20 k-points) and 22 s (bands at 45 k-points) on 16 vCPUs.", "r²SCAN+SOC single point with band energies (62 atoms, 18 k-points, with a search for the band edges over many further k-points): 19 s on 16 vCPUs (AMD EPYC).", "Together these used 19 vCPU-minutes."]}}